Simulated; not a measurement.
{"formula": "Rb4CrS4", "space_group": "P4_2/nmc", "property": "relaxed structure and formation energy", "method": {"name": "r²SCAN+rVV10", "program": "dft"}, "notes": ["A learned potential took the relaxation's first steps, and DFT finished it. No distortion of lower symmetry was looked for, except any that an order of spins or orbitals brings, so the crystal may be unstable against one.", "The hull is built from a list of measured and predicted phases of these elements, in the same method. Most of those were relaxed by a learned potential and then loosely by DFT, which in a few left the potential's cell as it was.", "In our tests the cohesive energies of 22 transition metals missed by 0.4 eV per atom on average, and a compound carries its elements' errors in proportion.", "The formation energy is relative to bcc Rb, antiferromagnetic bcc Cr and orthorhombic S₈.", "Without a U, the gap in r²SCAN+rVV10 of a compound with moments on an open d shell can be several times too narrow.", "r²SCAN+rVV10 can choose the wrong magnetic order, or give one to a crystal that really has none."], "caution": "Some of these results are doubtful; see the notes after them.", "structure": {"origin_choice": 2, "cell": {"a": 9.049, "c": 6.933}, "sites": [["Rb", "8g", 0.25, 0.0292, 0.6021], ["Cr", "2a", 0.75, 0.25, 0.75], ["S", "8g", 0.25, 0.5479, 0.0744]], "relaxed_in": "r²SCAN+rVV10", "before_relaxation": {"source": "a calculated one from the Alexandria database", "space_group": "P4_2/nmc", "origin_choice": 2, "cell": {"a": 9.19, "c": 7.077}, "sites": [["Rb", "8g", 0.25, 0.0269, 0.6018], ["Cr", "2a", 0.75, 0.25, 0.75], ["S", "8g", 0.25, 0.5503, 0.0761]]}}, "values": {"formation_energy_eV_per_atom": -1.242, "energy_above_hull_meV_per_atom": 16, "cohesive_energy_eV_per_atom": 3.4, "band_gap_eV": 1.18, "gap_is_direct": false, "least_direct_gap_eV": 1.31, "density_g_per_cm3": 3.05, "volume_Å3_per_atom": 31.54, "magnetic_order": "ferromagnetic", "kind_of_order_is_decided_in_this_method": false, "net_moment_μB_per_formula_unit": 2.0, "dimensions_of_bonding": 3, "is_polar": false, "nearest_neighbours_Å": {"Cr–S": 2.2, "Rb–S": 3.35}, "neighbours": {"Rb": "6 S (3 at 3.35, 2 at 3.36 and 1 at 3.72 Å) and 1 Cr at 3.51 Å", "Cr": "4 S at 2.20 Å [CrS₄ tetrahedron]", "S": "1 Cr at 2.20 Å and 6 Rb (3 at 3.35, 2 at 3.36 and 1 at 3.72 Å)"}, "shortest_distances_of_other_pairs_Å": {"Rb–Rb": 4.0}, "lowest_mixture_of_other_formulas": [{"formula": "RbCrS2", "space_group": "R-3m", "share_of_atoms": 0.444, "formation_energy_eV_per_atom": -1.242, "structure_is_by_analogy": true}, {"formula": "Rb2S", "space_group": "Fm-3m", "share_of_atoms": 0.333, "formation_energy_eV_per_atom": -1.227, "structure_is_from": "the Materials Project"}, {"formula": "Rb2S2", "space_group": "P-62m", "share_of_atoms": 0.222, "formation_energy_eV_per_atom": -1.103, "structure_is_from": "the Materials Project"}], "energy_above_that_mixture_meV_per_atom": -36}, "notes_on_the_results": {"notes": ["The lowest orders that were compared lie within 1 meV per magnetic atom of each other, so in this method the crystal would order only below about 10 K, if at all, unless other pairs of spins couple more strongly.", "The crystal lies 16 meV per atom above another structure of this formula, one built by analogy with a form of Rb₄SnS₄, in space group P-43n. That structure has a formation energy of −1.259 eV per atom and 31.4 Å³ per atom, and is listed with 72 atoms in its primitive cell. On its own mesh of k-points, that structure's gap is 1.3 eV in r²SCAN+rVV10 (a full calculation may find another magnetic order, and a gap that differs by about 1 eV).", "The relaxed crystal is itself among the listed phases, one from Alexandria.", "The magnetic order is undecided, since the lowest states are too close to rank with confidence.", "The gap depends on the order: in r²SCAN+rVV10 and on the same k-points, another state, with opposed spins and no net moment, has a gap that is 0.16 eV wider.", "The band gap is indirect, from Γ to R. Both edges of the gap belong to the majority spin. The least direct gap within one spin lies at Γ."], "on_the_method": {"known_error": "On compounds with a large volume per atom in our tests, it missed measured formation enthalpies by 0.06 eV per atom and volumes by 1.7% on average. Its competing phases and elements may have used any of our builds. Put on one zero, their energies agreed within 0.13 meV per atom in nine of ten, but about one magnetic run in fifty ended in another state."}}, "run_times": {"relaxation_and_ground_state": ["The learned potential PET-OMat, first guess at the structure, which DFT may not use (18 atoms): 8 s on 4 vCPUs (AMD EPYC).", "r²SCAN+rVV10 single point, 5 runs (18 atoms): from 10 s (3×3×3 k-mesh, light settings) to 22 s (3×3×3 k-mesh, spin-polarised, light settings) on 4 vCPUs (Intel Xeon), summing to 86 s.", "r²SCAN+rVV10 single point, 5 runs (spin-polarised): from 10 s to 43 s (both of those: 36 atoms, 8 k-points, light settings) on 16 vCPUs, summing to 1.8 min.", "r²SCAN+rVV10 relaxation (18 atoms, 16 k-points, spin-polarised, 5 steps): 8 s on 16 vCPUs (AMD EPYC).", "r²SCAN+rVV10 single point with band energies, 3 runs (18 atoms, 64 k-points, spin-polarised): from 8 s (bands at 10 k-points) to 26 s (bands at 24 k-points) on 16 vCPUs, summing to 46 s.", "Together these used 49 vCPU-minutes."]}}